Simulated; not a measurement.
{"formula": "MgZnSe2", "space_group": "P-4m2", "property": "surface energy and band edges", "of": {"face": "(0 0 1)", "termination": "half a plane of Zn, with Se at 1.38 Å beneath it as cut"}, "method": {"name": "r²SCAN+rVV10 on a slab, with HSE06 for the band edges that are marked so", "program": "dft", "known_error": "In our tests on ten faces, ionisation energies were on average 0.4 eV off in HSE06 and 0.8 in r²SCAN, and up to 1.1 and 1.7 too low (MgO), and seven faces' affinities 0.3 and 0.4 eV off on average, and up to 0.9 and 1.2; the surface energy is untested."}, "notes": ["The cut leaves half of one plane on each side, and a face that ends in a whole plane can have very different values.", "The cut breaks 12.0 Zn–Se (2.46 Å) bonds per nm², for the two new faces together.", "The slab is bare and stoichiometric. A learned potential (PET-OMat) chose its cut and starting positions, from which r²SCAN+rVV10 relaxed it, with its middle held. A reconstruction may have been missed.", "The remaining notes are on the crystal's structure and ground state.", "The gap in r²SCAN+rVV10 is typically 20 to 30% too narrow, by our tests."], "caution": "Some of these results are doubtful; see the notes after them.", "structure": {"cell": {"a": 4.08, "c": 5.817}, "sites": [["Mg", "1a", 0, 0, 0], ["Zn", "1c", 0.5, 0.5, 0.5], ["Se", "2g", 0, 0.5, 0.2629]], "relaxed_in": "r²SCAN+rVV10", "starting_structure": "an ordered model of a disordered alloy, made by putting other elements into a structure from the Materials Project or the Crystallography Open Database and relaxing it with the learned potential PET-OMat", "slab": {"atoms": 32, "thickness_A": 23.3, "surface_cell": {"a": 5.77, "b": 5.77, "gamma": 90.0}}}, "values": {"surface_energy_J_per_m2": 0.66, "ionisation_energy_eV": 6.15, "electron_affinity_eV": 3.72, "ionisation_energy_hse06_eV": 6.45, "electron_affinity_hse06_eV": 3.5, "gap_at_face_eV": 2.43, "tensile_surface_stress_averaged_over_directions_N_per_m": -0.3, "outer_atoms_move_out_from_slab_middle_A": {"Zn": -1.21}}, "ground_state": {"method": "r²SCAN+rVV10", "program": "dft", "energy_above_hull_meV_per_atom": 30, "magnetic_order": "none"}, "notes_on_the_results": {"notes": ["Relaxing moves Zn atoms by up to 1.2 Å, so the values are of a face that has rearranged, and may no longer end as it was cut.", "The remaining notes are on the crystal's structure and ground state.", "Another structure of this formula, one from Alexandria in space group Pna2_1, lies 6 meV per atom below the crystal."]}, "run_times": {"this_property": ["The learned potential PET-OMat, first guess at the structure, which DFT may not use (4 atoms): 10 s on 4 vCPUs (Intel Xeon).", "The learned potential PET-OMat, screening and relaxations of candidate slabs, 3 runs (at most 128 atoms): from 26 s (1 face) to 1.9 min (12 faces) on 16 vCPUs, summing to 2.8 min.", "r²SCAN+rVV10 single point, 4 runs (cell with vacuum): from 12 s to 21 s (both of those: 24 atoms, 20 k-points) on 16 vCPUs (AMD EPYC), summing to 72 s.", "r²SCAN+rVV10 single point, 9 runs: from 7 s (4 atoms, 120 k-points) to 45 s (32 atoms, 16 k-points, cell with vacuum) on 4 vCPUs, summing to 3.4 min.", "r²SCAN+rVV10 relaxation in a fixed cell, 6 runs (cell with vacuum): from 9 s (24 atoms, 9 k-points, 4 steps) to 26 s (40 atoms, 6 k-points, 4 steps) on 16 vCPUs (AMD EPYC), summing to 89 s.", "r²SCAN+rVV10 single point with band energies, 3 runs (cell with vacuum): from 27 s (32 atoms, 16 k-points, bands at 17 k-points) to 57 s (40 atoms, 12 k-points, bands at 22 k-points) on 16 vCPUs (AMD EPYC), summing to 2.2 min.", "r²SCAN+rVV10 single point with band energies, 2 runs (4 atoms, bands at 1 k-point): 8 s (64 k-points) and 11 s (108 k-points) on 4 vCPUs (Intel Xeon).", "HSE06 single point with band energies (4 atoms, 108 k-points, bands at 1 k-point): 11 s on 16 vCPUs (AMD EPYC).", "HSE06 single point, 3 runs (cell with vacuum): from 1.8 min (16 atoms, 9 k-points) to 9.2 min (28 atoms, 6 k-points) on 16 vCPUs (AMD EPYC), summing to 14 min.", "Together these used 6.1 vCPU-hours.", "These runs were for 3 cuts of its faces together."]}}